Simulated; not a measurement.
{"formula": "TlBa2CuHgO5", "space_group": "I4mm", "property": "electric field gradients and quadrupole couplings", "method": {"name": "r²SCAN+U (U = 3 eV on Cu)", "program": "dft", "known_error": "These runs use the DFT code's usual PAW data, as the ground state did."}, "notes": ["The gradients are for atoms at rest. Vzz is the tensor's principal value of largest size. A coupling is the size of eQVzz/h, for the isotope's tabulated quadrupole moment Q (Stone, IAEA, INDC(NDS)-0833, 2021). A site's number counts its element's sites in the structure's order.", "Spin–orbit coupling is left out, which can move the gradients at and beside Tl and Hg. In our tests it moved some heavy elements' by next to nothing, and Bi's in Bi₂Se₃ by over half.", "We haven't compared a gradient at Tl and Hg with measurement, so the known error doesn't cover it.", "The gradients are those of the magnetic state, whose order, uneven filling of the orbitals or slight distortion can give a site a gradient or an asymmetry that the structure's symmetry forbids. Where it makes a site's atoms differ, the largest is given. An NQR line leaves out the hyperfine field of that order, which would split it.", "The remaining notes are on the crystal's structure and ground state.", "r²SCAN+U can choose the wrong magnetic order, or give one to a crystal that really has none."], "caution": "The crystal's structure or ground state is in some doubt; see the notes after the results.", "structure": {"cell": {"a": 3.865, "c": 23.564}, "sites": [["Tl", "2a", 0, 0, 0], ["Ba", "2a", 0, 0, 0.2171], ["Ba", "2a", 0, 0, 0.3834], ["Cu", "2a", 0, 0, 0.803], ["Hg", "2a", 0, 0, 0.5938], ["O", "2a", 0, 0, 0.5085], ["O", "2a", 0, 0, 0.6775], ["O", "2a", 0, 0, 0.9083], ["O", "4b", 0, 0.5, 0.297]], "relaxed_in": "r²SCAN+U (U = 3 eV on Cu)", "starting_structure": "a calculated one from the Materials Project"}, "values": {"sites": {"Tl": {"Vzz_1e21_V_per_m2": -48.5, "asymmetry": 0.0}, "Ba1": {"Vzz_1e21_V_per_m2": 4.04, "asymmetry": 0.0, "isotope": "137Ba", "quadrupole_coupling_size_MHz": 23.1, "highest_NQR_line_MHz": 11.5}, "Ba2": {"Vzz_1e21_V_per_m2": 3.63, "asymmetry": 0.0, "isotope": "137Ba", "quadrupole_coupling_size_MHz": 20.7, "highest_NQR_line_MHz": 10.4}, "Cu": {"Vzz_1e21_V_per_m2": -12.2, "asymmetry": 0.0, "isotope": "63Cu", "quadrupole_coupling_size_MHz": 65.1, "highest_NQR_line_MHz": 32.5}, "Hg": {"Vzz_1e21_V_per_m2": -75.3, "asymmetry": 0.0, "Vzz_axis": "along c (towards a neighbouring O)", "isotope": "201Hg", "quadrupole_coupling_size_MHz": 705, "highest_NQR_line_MHz": 353}, "O1": {"Vzz_1e21_V_per_m2": 8.32, "asymmetry": 0.0, "isotope": "17O", "quadrupole_coupling_size_MHz": 5.15, "highest_NQR_line_MHz": 1.54}, "O2": {"Vzz_1e21_V_per_m2": 14.9, "asymmetry": 0.0, "isotope": "17O", "quadrupole_coupling_size_MHz": 9.21, "highest_NQR_line_MHz": 2.76}, "O3": {"Vzz_1e21_V_per_m2": 11.1, "asymmetry": 0.0, "isotope": "17O", "quadrupole_coupling_size_MHz": 6.88, "highest_NQR_line_MHz": 2.06}, "O4": {"Vzz_1e21_V_per_m2": 14.5, "asymmetry": 0.29, "isotope": "17O", "quadrupole_coupling_size_MHz": 8.99, "highest_NQR_line_MHz": 2.65}}}, "ground_state": {"method": "r²SCAN+U", "program": "dft", "energy_above_hull_meV_per_atom": 78, "magnetic_order": "antiferromagnetic", "kind_of_order_is_decided_in_this_method": false}, "notes_on_the_results": {"notes": ["At Tl, Ba1, Ba2, Cu, O1, O2, O3 and O4, a coarser mesh of k-points may change the gradient by up to a quarter, or by 0.04 × 10²¹ V/m² where it is small.", "The remaining notes are on the crystal's structure and ground state.", "The magnetic order is undecided, since the lowest states are too close to rank with confidence.", "The electrons with a U may settle in several states, and this is the lowest that a search found in this cell.", "The crystal comes out as a metal with its U, which suits insulators: a U favours moments, and an order of charges or orbitals that would open a gap can be missed."]}, "run_times": {"this_property": ["r²SCAN+U single point with electric field gradients (20 atoms, 576 k-points, spin-polarised): 56 s on 16 vCPUs (Intel Xeon).", "r²SCAN+U single point with electric field gradients on a coarser k-mesh as a check (20 atoms, 324 k-points, spin-polarised): 4.3 min on 4 vCPUs (Intel Xeon).", "Together these used 32 vCPU-minutes."]}}